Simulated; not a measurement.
{"formula": "FeNiIr4Ga2", "space_group": "P4/mmm", "property": "magnetocrystalline anisotropy and orbital moments", "method": {"name": "r²SCAN with spin–orbit coupling, in the projected form, by second variation, summed by tetrahedra", "program": "dft", "known_error": "On 20 ferromagnetic metals in our tests, given their measured structures and orders, it had the measured easy direction for 16 and the anisotropy constant within a factor of two for 10, but another order can reverse its sign. r²SCAN has no unique form for spins that can tilt. On 60 random magnets with small cells, in the DFT code but with smearing, older PAW data and coarser k-meshes, the spin–orbit part in its multicollinear form, which we trust less, differed from the projected form's by a median of 21%, and had the other sign for 6. In the projected form, second variation came within 10% of self-consistent runs for 56 of the 58 of those that had both."}, "notes": ["The anisotropy field is 2K/M, the magnetic hardness is √(K/μ₀M²), and the bound on the energy product is for a coercivity as large as that field.", "With so heavy an element, second variation can be a third off a self-consistent result.", "The anisotropy is for 0 K, and includes the dipolar energy. We haven't tested the orbital moments against measurements.", "The remaining notes are on the crystal's structure and ground state.", "r²SCAN puts the magnetic metals Cr, Fe and Co too low in energy beside many of their compounds, so one that has been made can seem unstable, most of all where that element is among its competing phases.", "r²SCAN can give a metal moments that are too large, or that the real one lacks, and can choose the wrong order."], "structure": {"cell": {"a": 4.241, "c": 5.978}, "sites": [["Fe", "1a", 0, 0, 0], ["Ni", "1d", 0.5, 0.5, 0.5], ["Ir", "4i", 0, 0.5, 0.251], ["Ga", "1b", 0, 0, 0.5], ["Ga", "1c", 0.5, 0.5, 0]], "relaxed_in": "r²SCAN", "starting_structure": "a calculated one from the Open Quantum Materials Database"}, "values": {"anisotropy_constant_MJ_per_m3": 2.92, "anisotropy_energy_meV_per_magnetic_atom": 0.98, "easy_axis": "c", "direction_is_clear_of_the_k_point_error": true, "anisotropy_field_T": 11, "magnetic_hardness_parameter": 2.75, "bound_on_the_energy_product_kJ_per_m3": 96, "spin_magnetisation_T": 0.7, "orbital_moments_μB": {"spins along c": {"Fe": 0.087, "Ni": -0.005, "Ir": 0.075}, "spins along a": {"Fe": 0.072, "Ni": -0.003, "Ir": 0.073}}}, "ground_state": {"method": "r²SCAN", "program": "dft", "energy_above_hull_meV_per_atom": 8, "magnetic_order": "ferromagnetic"}, "notes_on_the_results": {"notes": ["Spin–orbit coupling is added to the collinear state by second variation. In r²SCAN the spin moments within atomic spheres are Fe 3.41, Ni 1.07, Ir 0.50 μB. The magnetic atoms are taken to be those of Fe and Ni.", "The easy axis is c. Spins at right angles to it, along a, cost 0.98 meV per magnetic atom more, so K = 2.92 MJ/m³, to within about 0.16 from the k-points and how they are summed.", "In meV per magnetic atom, the energy along a less that along c is made of +0.88 from spin–orbit coupling in second variation with smearing, +0.11 from removing the smearing and +0.00 from the dipolar fields between the atoms (without a sample's shape). Half the change in each element's spin–orbit energy is Fe +0.10, Ni −0.18, Ir +0.77, Ga +0.02. That splits what two elements cause together equally between them, and would add up to the first part if second order were exact.", "Orbital moments are means over a site's atoms, projected on orthogonalised (Löwdin) atomic orbitals, in second variation, and positive where parallel to the atom's spin.", "The dipolar part is summed over the spin density of the run without spin–orbit coupling. It leaves out each atom's field on itself, taking an atom to be all the points that lie nearest to it.", "In its projected form, r²SCAN sees the spin density only along the direction that is being tested, so a tilt of the spins away from that direction has no exchange field.", "By the DFT code's own check, the state without spin–orbit coupling may be unstable. No lower one was sought, and it could have another anisotropy.", "The finest k-mesh has 15,309 points. The directions' energies are summed on it by tetrahedra, which have no smearing but converge more slowly with the k-mesh. The density, the spin and orbital moments and the elements' shares have a Gaussian smearing of 0.1 eV. The PAW data and the cutoff, of 627 eV, are the defaults of the DFT code."]}, "run_times": {"this_property": ["r²SCAN single point (8 atoms, 567 k-points, spin-polarised): 25 s on 4 vCPUs (Intel Xeon).", "NumPy and SciPy, dipolar sum over the spin density: 5 s on 4 vCPUs (Intel Xeon).", "r²SCAN single point with force-theorem magnetic anisotropy, continued from the converged state, 2 runs (8 atoms, 567 k-points, spin-polarised): 3.7 min (4,536-point k-mesh for the non-self-consistent bands) and 7.8 min (15,309-point k-mesh for the non-self-consistent bands) on 4 vCPUs (Intel Xeon).", "Together these used 48 vCPU-minutes."]}}